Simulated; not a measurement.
{"formula": "VHSeS", "space_group": "R3m", "property": "Bader charges", "method": {"name": "r²SCAN+rVV10, with Bader's analysis of the density", "program": "our DFT code", "known_error": "In our tests on over 100 crystals, our DFT code's and VASP's mean charges of an element differed by 0.01 e in the median, and by about 0.3 e at most, in perchlorates, where our DFT code's match a calculation with all the electrons."}, "notes": ["A Bader charge is not an oxidation state: in a salt it's usually smaller, and in an alloy it also counts how the atoms share the space.", "Our own script averages the atoms' charges, and gives any maximum of the density on a bond between two like atoms of a non-metal or metalloid to those atoms."], "caution": "The crystal's structure or ground state is in some doubt; see the notes after the results.", "structure": {"cell": {"a": 3.188, "c": 19.303}, "sites": [["V", "3a", 0, 0, 0], ["H", "3a", 0, 0, 0.3365], ["Se", "3a", 0, 0, 0.7555], ["S", "3a", 0, 0, 0.5875]], "relaxed_in": "r²SCAN+rVV10", "starting_structure": "a calculated one from the Alexandria database"}, "values": {"mean_charges_e": {"V": 1.49, "H": -0.36, "Se": -0.46, "S": -0.67}, "mean_basin_volumes_Å3": {"V": 8.1, "H": 3.8, "Se": 23.0, "S": 21.6}}, "ground_state": {"method": "r²SCAN+rVV10", "program": "our DFT code", "energy_above_hull_meV_per_atom": 88, "magnetic_order": "none"}, "notes_on_the_results": {"notes": ["The remaining notes are on the crystal's structure and ground state.", "At its size, the gap in r²SCAN+rVV10 is typically 20 to 40% too narrow, by our tests, and can be under half the real one."]}, "run_times": {"this_property": ["Our DFT code, r²SCAN+rVV10 single point with Bader charges (4 atoms, 722 k-points): 7 s on 4 vCPUs (AMD EPYC)."]}}